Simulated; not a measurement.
{"material": "amorphous Zr₀.₆Mg₀.₄O₁.₆ on GaN", "family": "amorphous insulators on GaN and silicon carbide", "design": {"channel": "GaN", "host": "Zr", "guest": "Mg", "share": 0.4, "nitrogen": 0}, "what": "one periodic stack of amorphous Zr₀.₆Mg₀.₄O₁.₆ and GaN(0001), with two interfaces", "formula": "Ga120Mg18Zr27H18N120O81", "method": "Quenched from the melt with the learned potential PET-MAD, and partly relaxed in r²SCAN with the channel's inner planes held. The barriers use this stack's line-up, HSE06 edges for the channel, and dielectric-dependent PBE0 edges for the vibrating glass. The channel is two mirrored halves, whose backs are capped with hydrogen and face each other across a gap.", "check_against_measurements": {"summary": "Barriers for holes were compared with 18 photoemission values from three groups, mostly of simple oxides on GaN. A change of insulator within one group's values was 0.63 eV off, against 1.03 eV for predicting no change, but among the metal oxides alone it was hardly better than predicting no change. Barriers for electrons failed the same check (1.6 eV off, no better than no change), and oxynitrides, the interface's own dipole and the other properties are unchecked.", "properties": {"barrier for holes": {"bar": "missed, with an error in a change of 0.63 eV, where 0.5 was allowed and predicting no change gives 1.03", "least_change_taken_as_resolved": "0.65 eV"}}, "failed": {"barrier for electrons": "an error in a change of 1.63 eV, against a bar of 0.50 and 1.60 for predicting no change"}}, "known_limit": "Against 12 measured cases on GaN and SiC, ten of this method's conduction edges were within about 0.8 eV, as often high as low. MgO's was about 3 eV too low, and that of an oxide of Al and Ti 1.5 eV too high. So a change in the barrier for electrons between insulators was no better than predicting none.", "caveats": ["By our own rule, a cell is partly crystallised if its cations' strongest Bragg peak is over half a perfect crystal's. Glassy ones have 0.15 to 0.4 of it, and some lie between.", "The hybrid's gaps of these glasses can miss those of real films by about 2 eV either way. Silica's is 9.9 eV against a measured 8.9 (Afanas'ev and Stesmans, 2000), and MgO's barriers on GaN are 2.3 eV for holes and 0.1 for electrons, against a measured 1.2 and 2.8 (Supardan and colleagues, 2019)."], "against_photoemission": "This very pair wasn't compared. In the check's ZrO₂ on GaN, the insulator's conduction edge over the channel's valence edge is 0.32 eV below one group's measured value, and the barrier for holes is 0.75 eV above one group's measured value. This design may miss by another amount.", "quench_ps": 13.8, "partly_crystallised": false, "strongest_bragg_peak_of_the_cations": 0.289, "barriers_ev": {"electrons": 1.633, "holes": 1.216}, "r2scan_gap_at_one_k_point_ev": 2.084, "largest_force_left_ev_angstrom": 0.105, "structure_from_learned_potential": {"lattice_angstrom": [[9.567, 5.524, 0.0], [-9.567, 5.524, 0.0], [0.0, 0.0, 46.432]], "sites_fractional": [["Ga", 0.0032, 0.502, 0.605], ["Ga", 0.1664, 0.832, 0.6029], ["Ga", 0.0008, 0.001, 0.6029], ["Ga", 0.1679, 0.3367, 0.6049], ["Ga", 0.3356, 0.6668, 0.6059], ["Ga", 0.3362, 0.1674, 0.6029], ["Ga", 0.5034, 0.4999, 0.6062], ["Ga", 0.6689, 0.8353, 0.602], ["Ga", 0.4998, 0.9994, 0.6037], ["Ga", 0.6694, 0.3308, 0.6052], ["Ga", 0.8331, 0.6686, 0.6062], ["Ga", 0.8358, 0.1664, 0.6051], ["N", 0.1698, 0.6662, 0.5909], ["N", 0.3334, 0.999, 0.5898], ["N", 0.1686, 0.1696, 0.5906], ["N", 0.3368, 0.5017, 0.5915], ["N", 0.4988, 0.832, 0.5904], ["N", 0.5043, 0.3333, 0.5905], ["N", 0.6676, 0.6664, 0.5908], ["N", 0.8361, 0.0026, 0.5897], ["N", 0.6688, 0.1652, 0.5907], ["N", 0.835, 0.5016, 0.5918], ["N", 0.9982, 0.8324, 0.5901], ["N", 0.0015, 0.3354, 0.5907], ["Ga", 0.1673, 0.6661, 0.5486], ["Ga", 0.3335, 0.9999, 0.548], ["Ga", 0.167, 0.1675, 0.5484], ["Ga", 0.3342, 0.5005, 0.5491], ["Ga", 0.4991, 0.8327, 0.5483], ["Ga", 0.5011, 0.3339, 0.5486], ["Ga", 0.6668, 0.6658, 0.5487], ["Ga", 0.8339, 0.001, 0.5479], ["Ga", 0.6673, 0.1668, 0.5486], ["Ga", 0.8336, 0.5004, 0.5492], ["Ga", 0.999, 0.8326, 0.5483], ["Ga", 0.0002, 0.3337, 0.5487], ["N", 0.0, 0.5, 0.5346], ["N", 0.1667, 0.8333, 0.5346], ["N", 0.0, 0.0, 0.5346], ["N", 0.1667, 0.3333, 0.5346], ["N", 0.3333, 0.6667, 0.5346], ["N", 0.3333, 0.1667, 0.5346], ["N", 0.5, 0.5, 0.5346], ["N", 0.6667, 0.8333, 0.5346], ["N", 0.5, 0.0, 0.5346], ["N", 0.6667, 0.3333, 0.5346], ["N", 0.8333, 0.6667, 0.5346], ["N", 0.8333, 0.1667, 0.5346], ["Ga", 0.0, 0.5, 0.4924], ["Ga", 0.1667, 0.8333, 0.4924], ["Ga", 0.0, 0.0, 0.4924], ["Ga", 0.1667, 0.3333, 0.4924], ["Ga", 0.3333, 0.6667, 0.4924], ["Ga", 0.3333, 0.1667, 0.4924], ["Ga", 0.5, 0.5, 0.4924], ["Ga", 0.6667, 0.8333, 0.4924], ["Ga", 0.5, 0.0, 0.4924], ["Ga", 0.6667, 0.3333, 0.4924], ["Ga", 0.8333, 0.6667, 0.4924], ["Ga", 0.8333, 0.1667, 0.4924], ["N", 0.1667, 0.6667, 0.4786], ["N", 0.3333, 1.0, 0.4786], ["N", 0.1667, 0.1667, 0.4786], ["N", 0.3333, 0.5, 0.4786], ["N", 0.5, 0.8333, 0.4786], ["N", 0.5, 0.3333, 0.4786], ["N", 0.6667, 0.6667, 0.4786], ["N", 0.8333, 1.0, 0.4786], ["N", 0.6667, 0.1667, 0.4786], ["N", 0.8333, 0.5, 0.4786], ["N", 0.0, 0.8333, 0.4786], ["N", 1.0, 0.3333, 0.4786], ["Ga", 0.1667, 0.6667, 0.4365], ["Ga", 0.3333, 1.0, 0.4365], ["Ga", 0.1667, 0.1667, 0.4365], ["Ga", 0.3333, 0.5, 0.4365], ["Ga", 0.5, 0.8333, 0.4365], ["Ga", 0.5, 0.3333, 0.4365], ["Ga", 0.6667, 0.6667, 0.4365], ["Ga", 0.8333, 1.0, 0.4365], ["Ga", 0.6667, 0.1667, 0.4365], ["Ga", 0.8333, 0.5, 0.4365], ["Ga", 0.0, 0.8333, 0.4365], ["Ga", 1.0, 0.3333, 0.4365], ["N", 0.0, 0.5, 0.4227], ["N", 0.1667, 0.8333, 0.4227], ["N", 0.0, 0.0, 0.4227], ["N", 0.1667, 0.3333, 0.4227], ["N", 0.3333, 0.6667, 0.4227], ["N", 0.3333, 0.1667, 0.4227], ["N", 0.5, 0.5, 0.4227], ["N", 0.6667, 0.8333, 0.4227], ["N", 0.5, 0.0, 0.4227], ["N", 0.6667, 0.3333, 0.4227], ["N", 0.8333, 0.6667, 0.4227], ["N", 0.8333, 0.1667, 0.4227], ["Ga", 0.0, 0.5, 0.3805], ["Ga", 0.1667, 0.8333, 0.3805], ["Ga", 0.0, 0.0, 0.3805], ["Ga", 0.1667, 0.3333, 0.3805], ["Ga", 0.3333, 0.6667, 0.3805], ["Ga", 0.3333, 0.1667, 0.3805], ["Ga", 0.5, 0.5, 0.3805], ["Ga", 0.6667, 0.8333, 0.3805], ["Ga", 0.5, 0.0, 0.3805], ["Ga", 0.6667, 0.3333, 0.3805], ["Ga", 0.8333, 0.6667, 0.3805], ["Ga", 0.8333, 0.1667, 0.3805], ["N", 0.1667, 0.6667, 0.3667], ["N", 0.3333, 1.0, 0.3667], ["N", 0.1667, 0.1667, 0.3667], ["N", 0.3333, 0.5, 0.3667], ["N", 0.5, 0.8333, 0.3667], ["N", 0.5, 0.3333, 0.3667], ["N", 0.6667, 0.6667, 0.3667], ["N", 0.8333, 1.0, 0.3667], ["N", 0.6667, 0.1667, 0.3667], ["N", 0.8333, 0.5, 0.3667], ["N", 0.0, 0.8333, 0.3667], ["N", 1.0, 0.3333, 0.3667], ["H", 0.3333, 1.0, 0.3448], ["H", 0.1667, 0.1667, 0.3448], ["H", 0.3333, 0.5, 0.3448], ["H", 0.5, 0.8333, 0.3448], ["H", 0.6667, 0.6667, 0.3448], ["H", 0.6667, 0.1667, 0.3448], ["H", 0.8333, 0.5, 0.3448], ["H", 0.0, 0.8333, 0.3448], ["H", 1.0, 0.3333, 0.3448], ["Ga", 0.9991, 0.4972, 0.0], ["Ga", 0.1629, 0.829, 0.0012], ["Ga", 0.9974, 0.9958, 0.9996], ["Ga", 0.1639, 0.3301, 0.0008], ["Ga", 0.3329, 0.6663, 0.0005], ["Ga", 0.3303, 0.1659, 0.0009], ["Ga", 0.498, 0.4986, 0.0021], ["Ga", 0.6649, 0.8318, 0.0008], ["Ga", 0.5004, 0.9991, 0.0005], ["Ga", 0.6637, 0.3288, 0.0001], ["Ga", 0.8329, 0.665, 0.0007], ["Ga", 0.8301, 0.1655, 0.9995], ["N", 0.1653, 0.6637, 0.0142], ["N", 0.3318, 0.9977, 0.0135], ["N", 0.1624, 0.1636, 0.0142], ["N", 0.33, 0.4983, 0.014], ["N", 0.4971, 0.832, 0.0144], ["N", 0.4982, 0.331, 0.0143], ["N", 0.6664, 0.6658, 0.0143], ["N", 0.833, 0.0002, 0.0132], ["N", 0.6646, 0.1644, 0.0142], ["N", 0.8318, 0.4966, 0.0134], ["N", 0.9979, 0.8311, 0.0143], ["N", 0.998, 0.3305, 0.0139], ["Ga", 0.1666, 0.6661, 0.056], ["Ga", 0.3335, 0.9997, 0.0558], ["Ga", 0.1659, 0.1661, 0.056], ["Ga", 0.3326, 0.4999, 0.0562], ["Ga", 0.4995, 0.8333, 0.0561], ["Ga", 0.5, 0.3327, 0.0562], ["Ga", 0.6671, 0.667, 0.0562], ["Ga", 0.8338, 0.0005, 0.0555], ["Ga", 0.6666, 0.1664, 0.056], ["Ga", 0.8333, 0.4995, 0.0557], ["Ga", 0.9998, 0.8334, 0.0562], ["Ga", 0.9997, 0.3329, 0.0558], ["N", 0.0, 0.5, 0.0697], ["N", 0.1667, 0.8333, 0.0697], ["N", 0.0, 0.0, 0.0697], ["N", 0.1667, 0.3333, 0.0697], ["N", 0.3333, 0.6667, 0.0697], ["N", 0.3333, 0.1667, 0.0697], ["N", 0.5, 0.5, 0.0697], ["N", 0.6667, 0.8333, 0.0697], ["N", 0.5, 0.0, 0.0697], ["N", 0.6667, 0.3333, 0.0697], ["N", 0.8333, 0.6667, 0.0697], ["N", 0.8333, 0.1667, 0.0697], ["Ga", 0.0, 0.5, 0.1119], ["Ga", 0.1667, 0.8333, 0.1119], ["Ga", 0.0, 0.0, 0.1119], ["Ga", 0.1667, 0.3333, 0.1119], ["Ga", 0.3333, 0.6667, 0.1119], ["Ga", 0.3333, 0.1667, 0.1119], ["Ga", 0.5, 0.5, 0.1119], ["Ga", 0.6667, 0.8333, 0.1119], ["Ga", 0.5, 0.0, 0.1119], ["Ga", 0.6667, 0.3333, 0.1119], ["Ga", 0.8333, 0.6667, 0.1119], ["Ga", 0.8333, 0.1667, 0.1119], ["N", 0.1667, 0.6667, 0.1257], ["N", 0.3333, 1.0, 0.1257], ["N", 0.1667, 0.1667, 0.1257], ["N", 0.3333, 0.5, 0.1257], ["N", 0.5, 0.8333, 0.1257], ["N", 0.5, 0.3333, 0.1257], ["N", 0.6667, 0.6667, 0.1257], ["N", 0.8333, 1.0, 0.1257], ["N", 0.6667, 0.1667, 0.1257], ["N", 0.8333, 0.5, 0.1257], ["N", 0.0, 0.8333, 0.1257], ["N", 1.0, 0.3333, 0.1257], ["Ga", 0.1667, 0.6667, 0.1678], ["Ga", 0.3333, 1.0, 0.1678], ["Ga", 0.1667, 0.1667, 0.1678], ["Ga", 0.3333, 0.5, 0.1678], ["Ga", 0.5, 0.8333, 0.1678], ["Ga", 0.5, 0.3333, 0.1678], ["Ga", 0.6667, 0.6667, 0.1678], ["Ga", 0.8333, 1.0, 0.1678], ["Ga", 0.6667, 0.1667, 0.1678], ["Ga", 0.8333, 0.5, 0.1678], ["Ga", 0.0, 0.8333, 0.1678], ["Ga", 1.0, 0.3333, 0.1678], ["N", 0.0, 0.5, 0.1816], ["N", 0.1667, 0.8333, 0.1816], ["N", 0.0, 0.0, 0.1816], ["N", 0.1667, 0.3333, 0.1816], ["N", 0.3333, 0.6667, 0.1816], ["N", 0.3333, 0.1667, 0.1816], ["N", 0.5, 0.5, 0.1816], ["N", 0.6667, 0.8333, 0.1816], ["N", 0.5, 0.0, 0.1816], ["N", 0.6667, 0.3333, 0.1816], ["N", 0.8333, 0.6667, 0.1816], ["N", 0.8333, 0.1667, 0.1816], ["Ga", 0.0, 0.5, 0.2237], ["Ga", 0.1667, 0.8333, 0.2237], ["Ga", 0.0, 0.0, 0.2237], ["Ga", 0.1667, 0.3333, 0.2237], ["Ga", 0.3333, 0.6667, 0.2237], ["Ga", 0.3333, 0.1667, 0.2237], ["Ga", 0.5, 0.5, 0.2237], ["Ga", 0.6667, 0.8333, 0.2237], ["Ga", 0.5, 0.0, 0.2237], ["Ga", 0.6667, 0.3333, 0.2237], ["Ga", 0.8333, 0.6667, 0.2237], ["Ga", 0.8333, 0.1667, 0.2237], ["N", 0.1667, 0.6667, 0.2375], ["N", 0.3333, 1.0, 0.2375], ["N", 0.1667, 0.1667, 0.2375], ["N", 0.3333, 0.5, 0.2375], ["N", 0.5, 0.8333, 0.2375], ["N", 0.5, 0.3333, 0.2375], ["N", 0.6667, 0.6667, 0.2375], ["N", 0.8333, 1.0, 0.2375], ["N", 0.6667, 0.1667, 0.2375], ["N", 0.8333, 0.5, 0.2375], ["N", 0.0, 0.8333, 0.2375], ["N", 1.0, 0.3333, 0.2375], ["H", 0.3333, 1.0, 0.2595], ["H", 0.1667, 0.1667, 0.2595], ["H", 0.3333, 0.5, 0.2595], ["H", 0.5, 0.8333, 0.2595], ["H", 0.6667, 0.6667, 0.2595], ["H", 0.6667, 0.1667, 0.2595], ["H", 0.8333, 0.5, 0.2595], ["H", 0.0, 0.8333, 0.2595], ["H", 1.0, 0.3333, 0.2595], ["O", 0.1435, 0.8292, 0.6421], ["O", 0.3208, 0.4675, 0.6938], ["O", 0.5977, 0.3339, 0.8522], ["O", 0.4683, 0.8524, 0.804], ["O", 0.6022, 0.9108, 0.7549], ["Zr", 0.8551, 0.8322, 0.8285], ["Zr", 0.351, 0.4974, 0.9356], ["Zr", 0.1873, 0.8294, 0.7203], ["O", 0.9041, 0.4878, 0.8283], ["O", 0.3375, 0.6665, 0.9595], ["O", 0.3892, 0.7242, 0.7198], ["O", 0.0257, 0.4997, 0.9604], ["Mg", 0.8601, 0.6878, 0.7214], ["Zr", 0.6548, 0.1884, 0.9303], ["O", 0.8107, 0.8064, 0.9083], ["O", 0.3193, 0.0082, 0.6943], ["O", 0.1356, 0.2867, 0.8377], ["Mg", 0.6942, 0.6756, 0.7735], ["O", 0.4451, 0.4888, 0.866], ["O", 0.1728, 0.347, 0.6451], ["O", 0.4936, 0.4964, 0.9624], ["O", 0.0998, 0.4866, 0.8581], ["Zr", 0.9872, 0.5926, 0.7832], ["O", 0.6766, 0.3187, 0.6457], ["Zr", 0.4793, 0.6022, 0.7175], ["O", 0.6393, 0.5603, 0.7361], ["O", 0.6737, 0.2079, 0.7372], ["O", 0.0165, 0.6739, 0.9089], ["O", 0.0245, 0.7126, 0.7471], ["O", 0.5928, 0.4996, 0.7975], ["Zr", 0.9754, 0.3328, 0.8302], ["Zr", 0.1735, 0.129, 0.827], ["Mg", 0.7311, 0.9283, 0.7208], ["O", 0.6315, 0.75, 0.6938], ["Mg", 0.2406, 0.4345, 0.867], ["O", 0.7986, 0.5075, 0.6974], ["O", 0.1583, 0.8019, 0.8557], ["Mg", 0.4207, 0.4026, 0.7762], ["Zr", 0.3041, 0.8586, 0.8215], ["O", 0.0039, 0.3436, 0.6905], ["Zr", 0.163, 0.9909, 0.6652], ["O", 0.2034, 0.6985, 0.7902], ["Mg", 0.4967, 0.1565, 0.6634], ["O", 0.5033, 0.0078, 0.9596], ["Zr", 0.4671, 0.3192, 0.8819], ["O", 0.0234, 0.8272, 0.6939], ["Mg", 0.9933, 0.6655, 0.6657], ["O", 0.4963, 0.9941, 0.6437], ["O", 0.1576, 0.9785, 0.9156], ["Zr", 0.9946, 0.0031, 0.7571], ["Mg", 0.5324, 0.0151, 0.7303], ["O", 0.304, 0.1471, 0.9618], ["Zr", 0.9996, 0.171, 0.6725], ["O", 0.4316, 0.5859, 0.7623], ["Zr", 0.6455, 0.3759, 0.7282], ["Zr", 0.1589, 0.1465, 0.9342], ["O", 0.7703, 0.6434, 0.854], ["Zr", 0.5284, 0.8531, 0.6659], ["O", 0.6156, 0.4883, 0.9061], ["O", 0.3337, 0.1567, 0.643], ["O", 0.4878, 0.6716, 0.9118], ["O", 0.8843, 0.999, 0.6936], ["Mg", 0.3252, 0.1774, 0.7149], ["O", 0.6126, 0.9909, 0.6963], ["O", 0.8255, 0.1971, 0.9604], ["O", 0.1655, 0.3235, 0.9599], ["Zr", 0.9828, 0.324, 0.9329], ["Mg", 0.0192, 0.6064, 0.8654], ["O", 0.0106, 0.5096, 0.6456], ["Mg", 0.6662, 0.4796, 0.6636], ["O", 0.9191, 0.13, 0.7493], ["O", 0.508, 0.4801, 0.6449], ["O", 0.9811, 0.9969, 0.8557], ["O", 0.2679, 0.2339, 0.7922], ["O", 0.8599, 0.1821, 0.6444], ["Mg", 0.3214, 0.0981, 0.7717], ["O", 0.3307, 0.8484, 0.916], ["O", 0.4481, 0.2707, 0.7491], ["Zr", 0.3013, 0.9659, 0.8812], ["O", 0.6757, 0.8558, 0.6414], ["Mg", 0.6654, 0.9644, 0.7961], ["O", 0.8305, 0.3251, 0.9114], ["O", 0.1425, 0.6626, 0.6942], ["O", 0.0018, 0.9807, 0.9595], ["O", 0.1852, 0.173, 0.6872], ["O", 0.3412, 0.6735, 0.6473], ["Zr", 0.3976, 0.7555, 0.7651], ["Mg", 0.3243, 0.9954, 0.9439], ["Zr", 0.1799, 0.5211, 0.6741], ["O", 0.8131, 0.4415, 0.763], ["O", 0.3497, 0.9188, 0.7505], ["O", 0.1572, 0.8144, 0.9612], ["O", 0.7854, 0.1697, 0.7999], ["Mg", 0.6605, 0.4964, 0.9458], ["O", 0.8254, 0.6689, 0.6468], ["Mg", 0.8148, 0.8371, 0.665], ["O", 0.5102, 0.3055, 0.6927], ["Zr", 0.7153, 0.4856, 0.8253], ["O", 0.6522, 0.3252, 0.9603], ["O", 0.7039, 0.8436, 0.8602], ["Zr", 0.8489, 0.2603, 0.7628], ["Zr", 0.1613, 0.6653, 0.9337], ["O", 0.671, 0.0171, 0.9113], ["O", 0.723, 0.8272, 0.8011], ["O", 0.0007, 0.0024, 0.6436], ["Zr", 0.8417, 0.0273, 0.8811], ["O", 0.0146, 0.4103, 0.7863], ["O", 0.8543, 0.1758, 0.8579], ["Zr", 0.5278, 0.852, 0.9338], ["O", 0.8768, 0.6838, 0.8012], ["O", 0.1736, 0.0263, 0.7415], ["Mg", 0.3381, 0.3375, 0.6634], ["O", 0.6441, 0.8401, 0.9625], ["Zr", 0.631, 0.6586, 0.8827], ["Mg", 0.8514, 0.3391, 0.6636], ["O", 0.3039, 0.3244, 0.9114], ["O", 0.2934, 0.1406, 0.8639], ["O", 0.9947, 0.1592, 0.9132], ["O", 0.2775, 0.0103, 0.8093], ["O", 0.0116, 0.9862, 0.8001], ["O", 0.1759, 0.4965, 0.9155], ["O", 0.8311, 0.6606, 0.9608], ["Zr", 0.9579, 0.8068, 0.9313], ["O", 0.4701, 0.1516, 0.9091], ["O", 0.8321, 0.828, 0.7447], ["O", 0.4321, 0.9621, 0.8555]]}, "structure_after_r2scan": {"lattice_angstrom": [[9.567, 5.524, 0.0], [-9.567, 5.524, 0.0], [0.0, 0.0, 46.432]], "sites_fractional": [["Ga", 0.003, 0.5028, 0.6049], ["Ga", 0.1663, 0.8334, 0.6028], ["Ga", 0.0007, 0.0019, 0.6027], ["Ga", 0.1675, 0.3375, 0.6047], ["Ga", 0.3353, 0.6676, 0.6056], ["Ga", 0.3359, 0.168, 0.6026], ["Ga", 0.5032, 0.5006, 0.6056], ["Ga", 0.6681, 0.8361, 0.6019], ["Ga", 0.4996, 0.9999, 0.6036], ["Ga", 0.6691, 0.3314, 0.605], ["Ga", 0.8329, 0.6696, 0.6059], ["Ga", 0.8358, 0.1675, 0.605], ["N", 0.1695, 0.6673, 0.5908], ["N", 0.3335, 0.9999, 0.5897], ["N", 0.1685, 0.1705, 0.5905], ["N", 0.3364, 0.5024, 0.5913], ["N", 0.4984, 0.8327, 0.5902], ["N", 0.5041, 0.3337, 0.5903], ["N", 0.6676, 0.6676, 0.5906], ["N", 0.8358, 0.0034, 0.5897], ["N", 0.6687, 0.1658, 0.5906], ["N", 0.8349, 0.5024, 0.5917], ["N", 0.9981, 0.8335, 0.59], ["N", 0.0013, 0.3363, 0.5905], ["Ga", 0.1673, 0.6662, 0.5487], ["Ga", 0.3335, 1.0, 0.548], ["Ga", 0.167, 0.1677, 0.5484], ["Ga", 0.3341, 0.5006, 0.5491], ["Ga", 0.499, 0.8328, 0.5483], ["Ga", 0.5011, 0.3339, 0.5486], ["Ga", 0.6669, 0.666, 0.5487], ["Ga", 0.8339, 0.0011, 0.548], ["Ga", 0.6673, 0.1668, 0.5487], ["Ga", 0.8336, 0.5005, 0.5492], ["Ga", 0.9989, 0.8327, 0.5483], ["Ga", 0.0003, 0.3338, 0.5487], ["N", 0.0, 0.5, 0.5346], ["N", 0.1667, 0.8333, 0.5346], ["N", 0.0, 0.0, 0.5346], ["N", 0.1667, 0.3333, 0.5346], ["N", 0.3333, 0.6667, 0.5346], ["N", 0.3333, 0.1667, 0.5346], ["N", 0.5, 0.5, 0.5346], ["N", 0.6667, 0.8333, 0.5346], ["N", 0.5, 0.0, 0.5346], ["N", 0.6667, 0.3333, 0.5346], ["N", 0.8333, 0.6667, 0.5346], ["N", 0.8333, 0.1667, 0.5346], ["Ga", 0.0, 0.5, 0.4924], ["Ga", 0.1667, 0.8333, 0.4924], ["Ga", 0.0, 0.0, 0.4924], ["Ga", 0.1667, 0.3333, 0.4924], ["Ga", 0.3333, 0.6667, 0.4924], ["Ga", 0.3333, 0.1667, 0.4924], ["Ga", 0.5, 0.5, 0.4924], ["Ga", 0.6667, 0.8333, 0.4924], ["Ga", 0.5, 0.0, 0.4924], ["Ga", 0.6667, 0.3333, 0.4924], ["Ga", 0.8333, 0.6667, 0.4924], ["Ga", 0.8333, 0.1667, 0.4924], ["N", 0.1667, 0.6667, 0.4786], ["N", 0.3333, 1.0, 0.4786], ["N", 0.1667, 0.1667, 0.4786], ["N", 0.3333, 0.5, 0.4786], ["N", 0.5, 0.8333, 0.4786], ["N", 0.5, 0.3333, 0.4786], ["N", 0.6667, 0.6667, 0.4786], ["N", 0.8333, 1.0, 0.4786], ["N", 0.6667, 0.1667, 0.4786], ["N", 0.8333, 0.5, 0.4786], ["N", 0.0, 0.8333, 0.4786], ["N", 1.0, 0.3333, 0.4786], ["Ga", 0.1667, 0.6667, 0.4365], ["Ga", 0.3333, 1.0, 0.4365], ["Ga", 0.1667, 0.1667, 0.4365], ["Ga", 0.3333, 0.5, 0.4365], ["Ga", 0.5, 0.8333, 0.4365], ["Ga", 0.5, 0.3333, 0.4365], ["Ga", 0.6667, 0.6667, 0.4365], ["Ga", 0.8333, 1.0, 0.4365], ["Ga", 0.6667, 0.1667, 0.4365], ["Ga", 0.8333, 0.5, 0.4365], ["Ga", 0.0, 0.8333, 0.4365], ["Ga", 1.0, 0.3333, 0.4365], ["N", 0.0, 0.5, 0.4227], ["N", 0.1667, 0.8333, 0.4227], ["N", 0.0, 0.0, 0.4227], ["N", 0.1667, 0.3333, 0.4227], ["N", 0.3333, 0.6667, 0.4227], ["N", 0.3333, 0.1667, 0.4227], ["N", 0.5, 0.5, 0.4227], ["N", 0.6667, 0.8333, 0.4227], ["N", 0.5, 0.0, 0.4227], ["N", 0.6667, 0.3333, 0.4227], ["N", 0.8333, 0.6667, 0.4227], ["N", 0.8333, 0.1667, 0.4227], ["Ga", 0.0, 0.5, 0.3805], ["Ga", 0.1667, 0.8333, 0.3805], ["Ga", 0.0, 0.0, 0.3805], ["Ga", 0.1667, 0.3333, 0.3805], ["Ga", 0.3333, 0.6667, 0.3805], ["Ga", 0.3333, 0.1667, 0.3805], ["Ga", 0.5, 0.5, 0.3805], ["Ga", 0.6667, 0.8333, 0.3805], ["Ga", 0.5, 0.0, 0.3805], ["Ga", 0.6667, 0.3333, 0.3805], ["Ga", 0.8333, 0.6667, 0.3805], ["Ga", 0.8333, 0.1667, 0.3805], ["N", 0.1667, 0.6667, 0.3667], ["N", 0.3333, 1.0, 0.3667], ["N", 0.1667, 0.1667, 0.3667], ["N", 0.3333, 0.5, 0.3667], ["N", 0.5, 0.8333, 0.3667], ["N", 0.5, 0.3333, 0.3667], ["N", 0.6667, 0.6667, 0.3667], ["N", 0.8333, 1.0, 0.3667], ["N", 0.6667, 0.1667, 0.3667], ["N", 0.8333, 0.5, 0.3667], ["N", 0.0, 0.8333, 0.3667], ["N", 1.0, 0.3333, 0.3667], ["H", 0.3333, 1.0, 0.3448], ["H", 0.1667, 0.1667, 0.3448], ["H", 0.3333, 0.5, 0.3448], ["H", 0.5, 0.8333, 0.3448], ["H", 0.6667, 0.6667, 0.3448], ["H", 0.6667, 0.1667, 0.3448], ["H", 0.8333, 0.5, 0.3448], ["H", 0.0, 0.8333, 0.3448], ["H", 1.0, 0.3333, 0.3448], ["Ga", 0.0002, 0.4984, 0.9999], ["Ga", 0.1635, 0.83, 0.0009], ["Ga", 0.9981, 0.9968, 0.9992], ["Ga", 0.1647, 0.331, 0.0005], ["Ga", 0.3337, 0.6675, 0.0002], ["Ga", 0.3312, 0.1669, 0.0005], ["Ga", 0.4989, 0.4996, 0.0018], ["Ga", 0.6657, 0.8328, 0.0002], ["Ga", 0.5014, 0.0003, 0.0002], ["Ga", 0.6646, 0.33, 0.9998], ["Ga", 0.8337, 0.6659, 0.0004], ["Ga", 0.8309, 0.1666, 0.9994], ["N", 0.1664, 0.6649, 0.014], ["N", 0.3326, 0.9987, 0.0133], ["N", 0.1632, 0.1644, 0.014], ["N", 0.3308, 0.4994, 0.0138], ["N", 0.4982, 0.8332, 0.0142], ["N", 0.4989, 0.332, 0.0141], ["N", 0.6672, 0.6668, 0.0141], ["N", 0.8337, 0.001, 0.013], ["N", 0.6655, 0.1656, 0.0141], ["N", 0.8328, 0.4977, 0.0133], ["N", 0.9986, 0.8322, 0.0141], ["N", 0.9989, 0.3316, 0.0137], ["Ga", 0.1667, 0.6663, 0.0559], ["Ga", 0.3336, 0.9998, 0.0557], ["Ga", 0.1659, 0.1662, 0.0559], ["Ga", 0.3326, 0.5, 0.056], ["Ga", 0.4996, 0.8335, 0.056], ["Ga", 0.5, 0.3328, 0.056], ["Ga", 0.6672, 0.6671, 0.056], ["Ga", 0.8338, 0.0006, 0.0554], ["Ga", 0.6666, 0.1666, 0.0559], ["Ga", 0.8334, 0.4996, 0.0556], ["Ga", 0.9998, 0.8334, 0.056], ["Ga", 0.9998, 0.333, 0.0557], ["N", 0.0, 0.5, 0.0697], ["N", 0.1667, 0.8333, 0.0697], ["N", 0.0, 0.0, 0.0697], ["N", 0.1667, 0.3333, 0.0697], ["N", 0.3333, 0.6667, 0.0697], ["N", 0.3333, 0.1667, 0.0697], ["N", 0.5, 0.5, 0.0697], ["N", 0.6667, 0.8333, 0.0697], ["N", 0.5, 0.0, 0.0697], ["N", 0.6667, 0.3333, 0.0697], ["N", 0.8333, 0.6667, 0.0697], ["N", 0.8333, 0.1667, 0.0697], ["Ga", 0.0, 0.5, 0.1119], ["Ga", 0.1667, 0.8333, 0.1119], ["Ga", 0.0, 0.0, 0.1119], ["Ga", 0.1667, 0.3333, 0.1119], ["Ga", 0.3333, 0.6667, 0.1119], ["Ga", 0.3333, 0.1667, 0.1119], ["Ga", 0.5, 0.5, 0.1119], ["Ga", 0.6667, 0.8333, 0.1119], ["Ga", 0.5, 0.0, 0.1119], ["Ga", 0.6667, 0.3333, 0.1119], ["Ga", 0.8333, 0.6667, 0.1119], ["Ga", 0.8333, 0.1667, 0.1119], ["N", 0.1667, 0.6667, 0.1257], ["N", 0.3333, 1.0, 0.1257], ["N", 0.1667, 0.1667, 0.1257], ["N", 0.3333, 0.5, 0.1257], ["N", 0.5, 0.8333, 0.1257], ["N", 0.5, 0.3333, 0.1257], ["N", 0.6667, 0.6667, 0.1257], ["N", 0.8333, 1.0, 0.1257], ["N", 0.6667, 0.1667, 0.1257], ["N", 0.8333, 0.5, 0.1257], ["N", 0.0, 0.8333, 0.1257], ["N", 1.0, 0.3333, 0.1257], ["Ga", 0.1667, 0.6667, 0.1678], ["Ga", 0.3333, 1.0, 0.1678], ["Ga", 0.1667, 0.1667, 0.1678], ["Ga", 0.3333, 0.5, 0.1678], ["Ga", 0.5, 0.8333, 0.1678], ["Ga", 0.5, 0.3333, 0.1678], ["Ga", 0.6667, 0.6667, 0.1678], ["Ga", 0.8333, 1.0, 0.1678], ["Ga", 0.6667, 0.1667, 0.1678], ["Ga", 0.8333, 0.5, 0.1678], ["Ga", 0.0, 0.8333, 0.1678], ["Ga", 1.0, 0.3333, 0.1678], ["N", 0.0, 0.5, 0.1816], ["N", 0.1667, 0.8333, 0.1816], ["N", 0.0, 0.0, 0.1816], ["N", 0.1667, 0.3333, 0.1816], ["N", 0.3333, 0.6667, 0.1816], ["N", 0.3333, 0.1667, 0.1816], ["N", 0.5, 0.5, 0.1816], ["N", 0.6667, 0.8333, 0.1816], ["N", 0.5, 0.0, 0.1816], ["N", 0.6667, 0.3333, 0.1816], ["N", 0.8333, 0.6667, 0.1816], ["N", 0.8333, 0.1667, 0.1816], ["Ga", 0.0, 0.5, 0.2237], ["Ga", 0.1667, 0.8333, 0.2237], ["Ga", 0.0, 0.0, 0.2237], ["Ga", 0.1667, 0.3333, 0.2237], ["Ga", 0.3333, 0.6667, 0.2237], ["Ga", 0.3333, 0.1667, 0.2237], ["Ga", 0.5, 0.5, 0.2237], ["Ga", 0.6667, 0.8333, 0.2237], ["Ga", 0.5, 0.0, 0.2237], ["Ga", 0.6667, 0.3333, 0.2237], ["Ga", 0.8333, 0.6667, 0.2237], ["Ga", 0.8333, 0.1667, 0.2237], ["N", 0.1667, 0.6667, 0.2375], ["N", 0.3333, 1.0, 0.2375], ["N", 0.1667, 0.1667, 0.2375], ["N", 0.3333, 0.5, 0.2375], ["N", 0.5, 0.8333, 0.2375], ["N", 0.5, 0.3333, 0.2375], ["N", 0.6667, 0.6667, 0.2375], ["N", 0.8333, 1.0, 0.2375], ["N", 0.6667, 0.1667, 0.2375], ["N", 0.8333, 0.5, 0.2375], ["N", 0.0, 0.8333, 0.2375], ["N", 1.0, 0.3333, 0.2375], ["H", 0.3333, 1.0, 0.2595], ["H", 0.1667, 0.1667, 0.2595], ["H", 0.3333, 0.5, 0.2595], ["H", 0.5, 0.8333, 0.2595], ["H", 0.6667, 0.6667, 0.2595], ["H", 0.6667, 0.1667, 0.2595], ["H", 0.8333, 0.5, 0.2595], ["H", 0.0, 0.8333, 0.2595], ["H", 1.0, 0.3333, 0.2595], ["O", 0.1433, 0.8333, 0.6417], ["O", 0.3235, 0.4718, 0.6931], ["O", 0.5965, 0.3348, 0.8514], ["O", 0.4705, 0.8566, 0.8034], ["O", 0.6049, 0.9138, 0.7545], ["Zr", 0.8564, 0.8348, 0.8285], ["Zr", 0.3525, 0.4995, 0.9354], ["Zr", 0.1887, 0.8341, 0.7202], ["O", 0.9057, 0.4894, 0.8285], ["O", 0.3391, 0.6689, 0.9593], ["O", 0.3913, 0.7248, 0.7194], ["O", 0.027, 0.5017, 0.9604], ["Mg", 0.8624, 0.6908, 0.7213], ["Zr", 0.6567, 0.1896, 0.9302], ["O", 0.8148, 0.8077, 0.9077], ["O", 0.3186, 0.0115, 0.6937], ["O", 0.1389, 0.2906, 0.8368], ["Mg", 0.697, 0.6785, 0.7733], ["O", 0.4488, 0.4914, 0.8653], ["O", 0.1727, 0.3493, 0.6448], ["O", 0.4947, 0.4982, 0.9621], ["O", 0.1081, 0.4948, 0.8568], ["Zr", 0.9897, 0.5973, 0.783], ["O", 0.6764, 0.3203, 0.6453], ["Zr", 0.4816, 0.6034, 0.7174], ["O", 0.6445, 0.5646, 0.7355], ["O", 0.6819, 0.2139, 0.7358], ["O", 0.0203, 0.6776, 0.9086], ["O", 0.0261, 0.7141, 0.7467], ["O", 0.5971, 0.5009, 0.7967], ["Zr", 0.9799, 0.3383, 0.8297], ["Zr", 0.1755, 0.1313, 0.8266], ["Mg", 0.7319, 0.9301, 0.7204], ["O", 0.6323, 0.7512, 0.6936], ["Mg", 0.2453, 0.4389, 0.866], ["O", 0.8009, 0.5099, 0.6966], ["O", 0.1591, 0.8059, 0.8549], ["Mg", 0.4231, 0.4045, 0.7762], ["Zr", 0.307, 0.8618, 0.8212], ["O", 0.0059, 0.3479, 0.6903], ["Zr", 0.1612, 0.9931, 0.6652], ["O", 0.2069, 0.7031, 0.7894], ["Mg", 0.4952, 0.1568, 0.6634], ["O", 0.5047, 0.009, 0.9594], ["Zr", 0.4695, 0.3211, 0.8818], ["O", 0.0233, 0.8296, 0.6936], ["Mg", 0.9939, 0.6685, 0.6657], ["O", 0.495, 0.994, 0.6434], ["O", 0.1594, 0.9818, 0.9152], ["Zr", 0.9967, 0.007, 0.7572], ["Mg", 0.5379, 0.0214, 0.7305], ["O", 0.3066, 0.1495, 0.9614], ["Zr", 0.0006, 0.1751, 0.6724], ["O", 0.436, 0.5895, 0.762], ["Zr", 0.6491, 0.3799, 0.728], ["Zr", 0.1611, 0.1494, 0.9339], ["O", 0.768, 0.645, 0.8534], ["Zr", 0.5256, 0.853, 0.6659], ["O", 0.6187, 0.4915, 0.9057], ["O", 0.3329, 0.1577, 0.6426], ["O", 0.487, 0.6733, 0.9114], ["O", 0.8838, 0.002, 0.6928], ["Mg", 0.3261, 0.1812, 0.7146], ["O", 0.61, 0.9907, 0.696], ["O", 0.8268, 0.1967, 0.9602], ["O", 0.1671, 0.3257, 0.9597], ["Zr", 0.9849, 0.3255, 0.9331], ["Mg", 0.0234, 0.6101, 0.8651], ["O", 0.0115, 0.5125, 0.6454], ["Mg", 0.6657, 0.4811, 0.6634], ["O", 0.924, 0.1354, 0.7487], ["O", 0.508, 0.4806, 0.6442], ["O", 0.9827, 0.0009, 0.8555], ["O", 0.2685, 0.2349, 0.7915], ["O", 0.861, 0.1861, 0.6442], ["Mg", 0.3238, 0.0996, 0.7713], ["O", 0.3321, 0.8499, 0.9157], ["O", 0.4513, 0.2732, 0.7487], ["Zr", 0.3012, 0.9671, 0.881], ["O", 0.6727, 0.8557, 0.6412], ["Mg", 0.6681, 0.9676, 0.7958], ["O", 0.8327, 0.3255, 0.9113], ["O", 0.1473, 0.6701, 0.6934], ["O", 0.0039, 0.9833, 0.9592], ["O", 0.1856, 0.1762, 0.6868], ["O", 0.3403, 0.6745, 0.6467], ["Zr", 0.4, 0.7579, 0.7647], ["Mg", 0.3261, 0.9975, 0.9437], ["Zr", 0.1816, 0.5248, 0.6743], ["O", 0.8169, 0.4465, 0.7625], ["O", 0.3532, 0.9226, 0.7497], ["O", 0.1582, 0.8167, 0.961], ["O", 0.788, 0.1734, 0.799], ["Mg", 0.6615, 0.4979, 0.9455], ["O", 0.8255, 0.671, 0.6463], ["Mg", 0.8131, 0.8389, 0.6647], ["O", 0.5118, 0.3098, 0.6924], ["Zr", 0.7176, 0.4876, 0.8252], ["O", 0.654, 0.3273, 0.96], ["O", 0.706, 0.8473, 0.8602], ["Zr", 0.8538, 0.2657, 0.7624], ["Zr", 0.1631, 0.6672, 0.9337], ["O", 0.67, 0.0178, 0.911], ["O", 0.7257, 0.8296, 0.8008], ["O", 0.0007, 0.0058, 0.6432], ["Zr", 0.8444, 0.0316, 0.8809], ["O", 0.0187, 0.4157, 0.786], ["O", 0.8591, 0.1797, 0.8573], ["Zr", 0.5287, 0.8534, 0.9337], ["O", 0.8796, 0.6871, 0.8012], ["O", 0.1744, 0.0286, 0.7411], ["Mg", 0.3387, 0.3399, 0.6632], ["O", 0.647, 0.8399, 0.9618], ["Zr", 0.6324, 0.6616, 0.8825], ["Mg", 0.8518, 0.343, 0.6638], ["O", 0.3052, 0.3275, 0.9111], ["O", 0.2968, 0.1435, 0.8635], ["O", 0.9982, 0.1633, 0.913], ["O", 0.2791, 0.0122, 0.8089], ["O", 0.0129, 0.9896, 0.8001], ["O", 0.1761, 0.4985, 0.9153], ["O", 0.8322, 0.662, 0.9605], ["Zr", 0.96, 0.8091, 0.9314], ["O", 0.4734, 0.1546, 0.9088], ["O", 0.835, 0.8331, 0.7443], ["O", 0.4327, 0.9658, 0.8552]]}, "definitions": "The barrier for holes is the channel's valence edge less the insulator's, and that for electrons is the insulator's conduction edge less the channel's. By our own rule, the glass's valence edge passes over one filled level for every 20 anions, which in oxides usually puts it 0.2 to 0.7 eV under the highest, and with nitrogen can put it further. Its conduction edge passes over up to as many empty levels that are spread over fewer than ten atoms.", "run_times": ["r²SCAN and HSE06 on the channel's crystal (4 atoms): 11 s on 16 vCPUs (Intel Xeon).", "melt, quench and vibrations of the glass with PET-MAD, 6 runs (104 atoms): 2,075 to 2,590 s each on 4 vCPUs (AMD EPYC).", "r²SCAN relaxation of the glass in the DFT code, 6 runs (104 atoms): 105 to 315 s each on 16 vCPUs (AMD EPYC, Intel Xeon).", "levels of the glass in the DFT code, once with HSE06 and twice with dielectric-dependent PBE0, 6 runs (104 atoms): 206 to 474 s each on 16 vCPUs (AMD EPYC, Intel Xeon).", "melt and quench of the insulator on the channel with PET-MAD, 10 runs (294 atoms): 621 to 2,118 s each on 16 vCPUs (AMD EPYC, Intel Xeon).", "r²SCAN relaxation of the stack in the DFT code, 10 runs (384 atoms): 362 to 664 s each on 16 vCPUs (AMD EPYC, Intel Xeon)."]}